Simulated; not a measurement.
{"formula": "RbTlSe", "space_group": "P2_1/m", "property": "refractive index and optical absorption", "method": {"name": "r²SCAN+rVV10 by independent particles, moved to HSE06's gap, without excitons, local fields, phonons or spin–orbit coupling", "program": "dft", "known_error": "In our tests on 54 crystals with direct gaps over 1.2 eV, it missed the refractive index measured below the gap by 3% on average, while Abbe numbers were about a quarter too high, and absorption near the edge was often only half the measured."}, "notes": ["If p, d or f levels of Tl form a band edge, spin–orbit coupling mixes them, which can brighten a weak or forbidden transition, though not one that parity forbids, and can shrink the spread between polarisations.", "The onsets share the error of HSE06's gap. In our tests on 150 semiconductors to which it gave 1 to 4 eV, HSE06 missed the measured gap by 0.3 eV on average, and was up to about 1 eV too narrow in ionic ones.", "Coordinates of k are in the reciprocal axes of the conventional cell.", "The remaining notes are on the crystal's structure and ground state.", "The gap in r²SCAN+rVV10 is typically 20 to 30% too narrow, by our tests.", "With spin–orbit coupling a gap in r²SCAN+rVV10 is usually too narrow, so it needn't be nearer the real one than the gap without."], "caution": "Some of these results are doubtful; see the notes after them.", "values": {"refractive_index_at_long_wavelengths": 2.39, "electronic_permittivity": 5.71, "refractive_index_at_589_nm": 2.7, "refractive_index_at_589_nm_by_polarisation": {"at 37° from c": 2.62, "along b": 2.71, "at 13° from a": 2.78}, "birefringence_at_long_wavelengths": 0.045, "birefringence_at_589_nm": 0.161, "abbe_number": null, "onset_of_direct_absorption_at_1_per_μm_eV": 2.25, "onset_above_band_gap_eV": 0.34, "onset_of_direct_absorption_at_10_per_μm_eV": 2.79, "direct_absorption_at_589_nm_per_μm": 0, "efficiency_of_an_ideal_solar_cell_0.5_μm_thick_by_direct_absorption_percent": 14.1}, "structure": {"cell": {"a": 6.682, "b": 4.588, "c": 7.858, "beta": 114.27}, "sites": [["Rb", "2e", 0.2047, 0.25, 0.3883], ["Tl", "2e", 0.2352, 0.25, 0.9262], ["Se", "2e", 0.6426, 0.25, 0.2641]], "relaxed_in": "r²SCAN+rVV10", "starting_structure": "a calculated one from the Open Quantum Materials Database"}, "ground_state": {"method": "r²SCAN+rVV10", "program": "dft", "energy_above_hull_meV_per_atom": 13, "magnetic_order": "none"}, "notes_on_the_results": {"notes": ["Every transition is moved up by 0.34 eV, which makes the least direct gap 2.20 eV, as in HSE06. The band gap in HSE06 is 1.91 eV, and without phonons nothing is absorbed between the two.", "The transition across r²SCAN+rVV10's least direct gap, at a point near k = (0.11, 0, 0.28), is weak: its Kane energy 2|p|²/m is 0.38 eV, as a mean over polarisations. The first transition at that point whose mean Kane energy is 1 eV or more lies 0.81 eV higher.", "Some polarisation reaches 1 per μm at 2.21 eV, and at 2.74 eV all of them do, a spread of 0.53 eV. The first polarisation lies at 18° from a and the last at 41° from c, 88° apart.", "Up to 9 eV, the mean ε₂, smoothed by 0.1 eV, has peaks of 8.9 at 3.7 eV, 10 at 4.7 eV and 2.5 at 8.6 eV.", "The mean index rises by 0.3153 from 656 to 486 nm, for an Abbe number of 5.4, which doesn't count, since the crystal absorbs at or near those wavelengths.", "Sunlight (AM1.5G) offers 16.8 mA/cm² above the band gap of 1.91 eV, of which a film 500 nm thick on a mirror, with no reflection at its front, absorbs 9.6 by direct transitions. With only the radiative loss of a perfect absorber with that gap, a film's efficiency would be 14.1%.", "Spin–orbit coupling, which is left out, narrows the least direct gap by 0.10 eV, and may move the onsets by as much. The absorption at 589 nm could then be much stronger.", "The remaining notes are on the crystal's structure and ground state.", "The crystal lies 13 meV per atom above another structure of this formula, one built by analogy in space group Pnma."]}, "run_times": {"this_property": ["HSE06 single point with band energies (6 atoms, 48 k-points, bands at 6 k-points): 15 s on 16 vCPUs (Intel Xeon).", "r²SCAN+rVV10 single point with independent-particle optics (6 atoms, 72 k-points, 36-point k-mesh for the optics, 76 bands, k·p interpolation between the k-points): 34 s on 4 vCPUs (Intel Xeon).", "r²SCAN+rVV10 single point with independent-particle optics (6 atoms, 72 k-points, 1 k-point for the optics, 14 empty bands): 29 s on 4 vCPUs (Intel Xeon).", "Together these used 8.2 vCPU-minutes."]}}